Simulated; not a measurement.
{"formula": "CdZn4Te4S", "space_group": "Imm2", "property": "refractive index and optical absorption", "method": {"name": "r²SCAN+rVV10 by independent particles, moved to HSE06's gap, without excitons, local fields, phonons or spin–orbit coupling", "program": "dft", "known_error": "In our tests on 54 crystals with direct gaps over 1.2 eV, it missed the refractive index measured below the gap by 3% on average, while Abbe numbers were about a quarter too high, and absorption near the edge was often only half the measured."}, "notes": ["If p, d or f levels of Te form a band edge, spin–orbit coupling mixes them, which can shrink the spread between polarisations.", "The onsets share the error of HSE06's gap. In our tests on 150 semiconductors to which it gave 1 to 4 eV, HSE06 missed the measured gap by 0.3 eV on average, and was up to about 1 eV too narrow in ionic ones.", "The remaining notes are on the crystal's structure and ground state.", "The gap in r²SCAN+rVV10 is typically 20 to 30% too narrow, by our tests.", "With spin–orbit coupling a gap in r²SCAN+rVV10 is usually too narrow, so it needn't be nearer the real one than the gap without."], "caution": "Some of these results are doubtful; see the notes after them.", "structure": {"cell": {"a": 4.277, "b": 21.186, "c": 6.039}, "sites": [["Cd", "2a", 0, 0, 0], ["Zn", "4d", 0, 0.2031, 0.0546], ["Zn", "4d", 0, 0.4077, 0.0528], ["Te", "4d", 0, 0.1009, 0.302], ["Te", "4d", 0, 0.3045, 0.3026], ["S", "2b", 0, 0.5, 0.2639]], "relaxed_in": "r²SCAN+rVV10", "starting_structure": "a calculated one, made by putting other elements into a structure from the Materials Project or the Crystallography Open Database and relaxing it with the learned potential PET-OMat"}, "values": {"refractive_index_at_long_wavelengths": 2.66, "electronic_permittivity": 7.09, "refractive_index_at_589_nm": 2.97, "refractive_index_at_589_nm_by_polarisation": {"along a": 2.98, "along b": 2.93, "along c": 2.98}, "birefringence_at_long_wavelengths": 0.019, "birefringence_at_589_nm": 0.047, "abbe_number": null, "onset_of_direct_absorption_at_1_per_μm_eV": 2.18, "onset_above_band_gap_eV": 0.16, "onset_of_direct_absorption_at_10_per_μm_eV": 3.27, "direct_absorption_at_589_nm_per_μm": 0.55, "efficiency_of_an_ideal_solar_cell_0.5_μm_thick_by_direct_absorption_percent": 18.4}, "ground_state": {"method": "r²SCAN+rVV10", "program": "dft", "energy_above_hull_meV_per_atom": 28, "magnetic_order": "none"}, "notes_on_the_results": {"notes": ["Every transition is moved up by 0.48 eV, which makes the least direct gap 2.02 eV, as in HSE06. That is also its band gap.", "The transition across r²SCAN+rVV10's least direct gap, at Γ, is allowed: its Kane energy 2|p|²/m is 3.3 eV, as a mean over polarisations (10 along a, 0.00 along b and 0.00 along c).", "Some polarisation reaches 1 per μm at 2.06 eV, and at 2.24 eV all of them do, a spread of 0.18 eV. By axis, it is first reached at 2.06 eV along a, 2.24 eV along b and 2.18 eV along c.", "Up to 9 eV, the mean ε₂, smoothed, has a peak of 17 at 5.4 eV.", "Light of 589 nm lies above the direct gap, so the index there is the real part of a complex one, which we haven't tested and which can change fast with the wavelength. The mean index rises by 0.1942 from 656 to 486 nm, for an Abbe number of 10.1, which doesn't count, since the crystal absorbs at or near those wavelengths.", "Sunlight (AM1.5G) offers 14.2 mA/cm² above the band gap of 2.02 eV, of which a film 500 nm thick on a mirror, with no reflection at its front, absorbs 11.6. With only the radiative loss of a perfect absorber with that gap, a film's efficiency would be 18.4%.", "Spin–orbit coupling, which is left out, narrows the least direct gap by 0.23 eV, and may move the onsets by as much. The absorption at 589 nm could then be much stronger."]}, "run_times": {"this_property": ["HSE06 single point with band energies (10 atoms, 48 k-points, bands at 1 k-point): 93 s on 16 vCPUs (AMD EPYC).", "r²SCAN+rVV10 single point with independent-particle optics, 2 runs (10 atoms, 64 k-points): 54 s (1 k-point for the optics, 19 empty bands) and 4.5 min (50 empty bands) on 4 vCPUs (AMD EPYC).", "Together these used 46 vCPU-minutes."]}}